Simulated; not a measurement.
{"subject": "A step of wet etching: the Si–Si bond of Si(SiH₃)F₂–SiH₃, attacked in water by water, helped by ethylenediamine, with 3 further water molecules", "context": "The cluster is a free molecule that stands for one site of silicon, with no lattice to hold it. The etchant is met in amine etchants and strippers. Clusters and etchants are crossed systematically, so this needn't be a workable etch, and one step's rate isn't a film's etch rate.", "cluster_smiles": "F[Si:1](F)([SiH3])[SiH3:2]", "etchant_smiles": "[OH2:3].NCCN", "numbered_atoms": "1 is the centre, 2 leaves it, and 3 or an atom like it attacks. Protons on N, O, S and halogens are free to move, so the names are of the starting forms.", "total_charge": 0, "method": {"search": "A learned potential (OrbMol-v2), with a correction for the solvent that we fitted to DFT, searched at random for the complexes, intermediates and saddles, with protons passing directly or by way of the other molecules. It kept only paths on which the named etchant breaks the named bond, though a water may bind the centre too, and which leave the cluster's other bonds whole. So an attack by another of the molecules, on another bond or on a capping group may be faster. Most of that search ran on a quicker network that we taught to copy the potential, which then refined the lowest. All structures are closed shells, so no path by way of radicals, or of the solid's own electrons and holes, was searched.", "structures_and_vibrations": "B3LYP-D4 in PySCF, in a C-PCM continuum of water with SMD's radii (but at least 2 Å for metals), then converged the lowest candidates, followed each saddle downhill to both its ends by relaxations in short steps, and gave the vibrations, by differences of its forces. Its basis is def2-SVP on H to F, and def2-TZVP on heavier atoms without the main groups' f functions, with diffuse functions on N, chalcogens and halogens. Every structure, vibration and energy here is from DFT or beyond. ", "energies": "Final energies are single points by PySCF, in the def2-TZVPD basis with density fitting, in SMD's continuum of water at 25 °C, with SMD18's radii for Br and I and at least 2 Å for each metal. Elements past Kr have def2's scalar-relativistic core potentials, and there is no other relativity, no spin–orbit coupling and no counterpoise correction. The second continuum is C-PCM, with 1.2 times the van der Waals radii (1.32 Å for H, and at least 2.4 Å for metals) and no surface tensions. The values in a vacuum are on the same structures. There most ions with two or more negative charges don't bind their last electrons, which only the basis holds in. CCSD(T) is a composite estimate of its basis limit in a vacuum, with ωB97M-V's solvation energy added: Hartree–Fock in quadruple zeta, MP2's correlation extrapolated from triple and quadruple zeta (both by PySCF), and Psi4's DLPNO-CCSD(T) less its local MP2 in triple zeta, with its normal cut-offs, but for a tight one on pairs and looser ones on triples. The bases are jun-cc-pV(n+d)Z for H, B to F and Al to Cl, cc-pwCVnZ for the d block, and aug-cc-pwCVnZ less its highest diffuse shell for the heavier p block, with core potentials from Cu on. The d block's outer cores and the heavier p block's d shells are correlated, and other cores are frozen. On 14 small reactions of ours, the local approximation was 0.014 eV (0.6% of their mean size) from canonical CCSD(T) on average, and at most 0.04 eV (3%), and bound every complex a little too weakly.", "charges_and_bond_orders": "Charges, Wiberg's bond orders (both in intrinsic atomic orbitals) and frontier levels are ωB97M-V's in SMD. Atoms are numbered by their lines in that point's own structure, and angles are in degrees.", "free_energies": "A free energy adds to each method's energy the zero-point and thermal terms of a rigid rotor and harmonic oscillator, with Grimme's free-rotor entropy for soft modes, at 1 mol/L. Each state is the lowest arrangement that was found for it, with no symmetry number or entropy of conformers, so values are for one bond. Changes of conformer and of hydrogen bonds, the moves of protons away from an intermediate's centre or within the reactants' and products' complexes, and a metal's uptake of water are all taken to be fast.", "barriers_and_rates": "The barrier is the largest rise in free energy along the path, from the separate reactants, their complex, or any intermediate that is reached before that rise's top. B3LYP-D4, with estimated thermal terms, judges which minima off the path are so reached. But where such a minimum seemed deep enough to raise the barrier, and its way in lay within about 30 kJ/mol of that top, ωB97M-V at 25 °C settles it for all methods. Every method's barrier is along the path that is lowest by ωB97M-V, which needn't be its own lowest. Rates are Eyring's, with no tunnelling or recrossing. The continuum is that of pure water at 25 °C at every temperature, which is a rough stand-in for a hot or concentrated bath, and its own entropy is counted in the energy. Bringing molecules together costs a gas's entropy here, so a barrier from the separate reactants probably grows too fast with temperature, by roughly 15 kJ/mol in 100 K, and these rates give no reliable activation energy."}, "known_errors": "These calculations missed their check against measurements, in every method. On 31 measured rates of molecules in water, ωB97M-V's barriers are 13 kJ/mol (17%) off on average, which is over a hundredfold in rate. It orders 49 of 53 clearly different pairs of molecules' rates rightly, but its differences are about as far off as the measured ones are large. Against 19 etch rates of Si, Ge and their compounds, each taken as one site's barrier, it's 27 kJ/mol (30%) off, and orders only 16 of 21 clear pairs rightly, so it doesn't predict selectivities. Its 22 activation energies are 30 kJ/mol (51%) too low on average. No molecule tested an oxidation, fluoride's attack on Si, or any bond of Si or Ge but Si–O, and nothing tested HfO₂, ZrO₂, a low-k film or any III–V compound but AlN. For Si–Si and Si–H bonds, ωB97M-V's barriers are 4 kJ/mol (5%) off on average against five etch rates of silicon, in baths with no oxidant. Water's own path also runs in such a bath, so a barrier above water's doesn't mean that this etchant slows the step. In our own tests, three new searches in place of the one, with an earlier and less thorough way of following them up, moved 102 barriers by 4 kJ/mol (6%) on average, 13 of them by over 10, and by at most 26. Converging and vibrating the structures again in a triple-zeta basis on every atom moved 21 smaller cases' barriers by 1.2 kJ/mol (1.4%) on average, and by at most 4. The forces leave out the grid's response. Adding it, on a finer grid, moved 34 structures' free energies by 0.3 kJ/mol on average (0.4% of a typical barrier), and by at most 3.", "separate_reactants": {"about": "The zero of every level is the cluster alone at 1 mol/L, and the etchant together with its waters at 1 mol/L, each in the continuum.", "cluster": {"centre": "Si2", "centre's_charge": 1.17, "centre's_neighbours": [{"atoms": "Si2–Si5", "group": "SiH₃, which leaves", "length_ang": 2.356, "bond_order": 0.94, "charge": 0.35}, {"atoms": "Si2–F1", "group": "F", "length_ang": 1.63, "bond_order": 0.62, "charge": -0.58, "hydrogen_bonds_accepted": 0, "angle_from_the_leaving_atom": 108}, {"atoms": "Si2–F3", "group": "F", "length_ang": 1.63, "bond_order": 0.62, "charge": -0.58, "hydrogen_bonds_accepted": 0, "angle_from_the_leaving_atom": 108}, {"atoms": "Si2–Si4", "group": "SiH₃", "length_ang": 2.356, "bond_order": 0.94, "charge": 0.35, "angle_from_the_leaving_atom": 120}], "highest_filled_eV": -9.652, "lowest_empty_eV": 0.825}, "etchant_with_its_waters": {"molecules": "C₂H₈N₂ + 4 H₂O", "highest_filled_eV": -9.673}}, "mechanism": "associative: the centre takes a new group, and the bond breaks afterwards", "lowest_path_found": [{"point": "the reactants' complex", "molecules": "Si₃H₆F₂ + C₂H₈N₂ + 4 H₂O", "free_energy_at_25_C_kJ_per_mol": {"ωB97M-V": 20.7, "PBE0-D3(BJ)": 24.5, "r²SCAN-D4": 22.2, "LC-ωPBE-D3(BJ)": 24.0, "ωB97M-V in C-PCM": 20.2}, "energy_without_thermal_terms_by_ωB97M-V_kJ_per_mol": -37.4, "centre": "Si2", "centre's_charge": 1.15, "centre's_neighbours": [{"atoms": "Si2–Si5", "group": "SiH₃, which leaves", "length_ang": 2.348, "bond_order": 0.94, "charge": 0.35}, {"atoms": "Si2–F1", "group": "F", "length_ang": 1.649, "bond_order": 0.58, "charge": -0.6, "hydrogen_bonds_accepted": 0, "angle_from_the_leaving_atom": 105}, {"atoms": "Si2–F3", "group": "F", "length_ang": 1.637, "bond_order": 0.6, "charge": -0.57, "hydrogen_bonds_accepted": 1, "angle_from_the_leaving_atom": 112}, {"atoms": "Si2–Si4", "group": "SiH₃", "length_ang": 2.349, "bond_order": 0.94, "charge": 0.37, "angle_from_the_leaving_atom": 122}], "imaginary_modes_counted_as_real_per_cm": ["9i"]}, {"point": "saddle 1", "what": "Between the two ends of its descents, Si2–O11 forms and H30 moves from O11 to O13.", "unstable_mode_per_cm": "603i", "that_mode_mostly_changes": ["O11–H30", "O13–H30"], "free_energy_at_25_C_kJ_per_mol": {"ωB97M-V": 31.6, "PBE0-D3(BJ)": 25.0, "r²SCAN-D4": 19.8, "LC-ωPBE-D3(BJ)": 28.2, "ωB97M-V in C-PCM": 32.4}, "energy_without_thermal_terms_by_ωB97M-V_kJ_per_mol": -23.4, "centre": "Si2", "centre's_charge": 1.18, "centre's_neighbours": [{"atoms": "Si2–Si5", "group": "SiH₃, which leaves", "length_ang": 2.355, "bond_order": 0.92, "charge": 0.3}, {"atoms": "Si2–F1", "group": "F", "length_ang": 1.74, "bond_order": 0.47, "charge": -0.66, "hydrogen_bonds_accepted": 0, "angle_from_the_leaving_atom": 90}, {"atoms": "Si2–F3", "group": "F", "length_ang": 1.663, "bond_order": 0.57, "charge": -0.59, "hydrogen_bonds_accepted": 1, "angle_from_the_leaving_atom": 118}, {"atoms": "Si2–Si4", "group": "SiH₃", "length_ang": 2.355, "bond_order": 0.92, "charge": 0.32, "angle_from_the_leaving_atom": 124}, {"atoms": "Si2–O11", "group": "OH", "length_ang": 1.895, "bond_order": 0.42, "charge": -0.81, "hydrogen_bonds_accepted": 1, "angle_from_the_leaving_atom": 94}], "other_changing_bonds": [{"atoms": "O11–H30", "length_ang": 1.226, "bond_order": 0.41}, {"atoms": "O13–H30", "length_ang": 1.192, "bond_order": 0.44}], "other_imaginary_modes_counted_as_real_per_cm": ["20i"]}, {"point": "intermediate 1", "what": "an adduct", "molecules": "Si₃H₇OF₂⁻ + C₂H₉N₂⁺ + 3 H₂O", "free_energy_at_25_C_kJ_per_mol": {"ωB97M-V": -34.3, "PBE0-D3(BJ)": -30.8, "r²SCAN-D4": -35.8, "LC-ωPBE-D3(BJ)": -35.5, "ωB97M-V in C-PCM": -32.9}, "energy_without_thermal_terms_by_ωB97M-V_kJ_per_mol": -105.9, "centre": "Si2", "centre's_charge": 1.16, "centre's_neighbours": [{"atoms": "Si2–Si5", "group": "SiH₃, which leaves", "length_ang": 2.362, "bond_order": 0.9, "charge": 0.28}, {"atoms": "Si2–F1", "group": "F", "length_ang": 1.778, "bond_order": 0.42, "charge": -0.64, "hydrogen_bonds_accepted": 1, "angle_from_the_leaving_atom": 90}, {"atoms": "Si2–F3", "group": "F", "length_ang": 1.824, "bond_order": 0.39, "charge": -0.65, "hydrogen_bonds_accepted": 1, "angle_from_the_leaving_atom": 89}, {"atoms": "Si2–Si4", "group": "SiH₃", "length_ang": 2.355, "bond_order": 0.91, "charge": 0.31, "angle_from_the_leaving_atom": 121}, {"atoms": "Si2–O6", "group": "OH", "length_ang": 1.675, "bond_order": 0.72, "charge": -0.9, "hydrogen_bonds_accepted": 1, "angle_from_the_leaving_atom": 120}]}, {"point": "saddle 2", "what": "Between the two ends of its descents, H22 moves from O6 to N7.", "unstable_mode_per_cm": "854i", "that_mode_mostly_changes": ["O6–H22", "N7–H22"], "free_energy_at_25_C_kJ_per_mol": {"ωB97M-V": -16.4, "PBE0-D3(BJ)": -17.6, "r²SCAN-D4": -25.9, "LC-ωPBE-D3(BJ)": -23.0, "ωB97M-V in C-PCM": -6.1}, "energy_without_thermal_terms_by_ωB97M-V_kJ_per_mol": -79.3, "note": "By ωB97M-V, with the thermal terms, it lies under a neighbouring minimum, and so is no barrier from that side.", "centre": "Si2", "centre's_charge": 1.14, "centre's_neighbours": [{"atoms": "Si2–Si5", "group": "SiH₃, which leaves", "length_ang": 2.354, "bond_order": 0.92, "charge": 0.31}, {"atoms": "Si2–F1", "group": "F", "length_ang": 1.762, "bond_order": 0.44, "charge": -0.67, "hydrogen_bonds_accepted": 0, "angle_from_the_leaving_atom": 93}, {"atoms": "Si2–F3", "group": "F", "length_ang": 1.919, "bond_order": 0.32, "charge": -0.63, "hydrogen_bonds_accepted": 2, "angle_from_the_leaving_atom": 83}, {"atoms": "Si2–Si4", "group": "SiH₃", "length_ang": 2.358, "bond_order": 0.91, "charge": 0.29, "angle_from_the_leaving_atom": 124}, {"atoms": "Si2–O6", "group": "O", "length_ang": 1.651, "bond_order": 0.79, "charge": -0.95, "hydrogen_bonds_accepted": 3, "angle_from_the_leaving_atom": 118}], "other_changing_bonds": [{"atoms": "O6–H22", "length_ang": 1.232, "bond_order": 0.4}, {"atoms": "N7–H22", "length_ang": 1.269, "bond_order": 0.45}]}, {"point": "intermediate 2", "what": "an adduct", "molecules": "Si₃H₆OF₂²⁻ + C₂H₁₀N₂²⁺ + 3 H₂O", "free_energy_at_25_C_kJ_per_mol": {"ωB97M-V": -9.0, "PBE0-D3(BJ)": -11.8, "r²SCAN-D4": -17.3, "LC-ωPBE-D3(BJ)": -14.7, "ωB97M-V in C-PCM": -5.3}, "energy_without_thermal_terms_by_ωB97M-V_kJ_per_mol": -74.7, "centre": "Si2", "centre's_charge": 1.17, "centre's_neighbours": [{"atoms": "Si2–Si5", "group": "SiH₃, which leaves", "length_ang": 2.357, "bond_order": 0.9, "charge": 0.29}, {"atoms": "Si2–F1", "group": "F", "length_ang": 1.76, "bond_order": 0.44, "charge": -0.68, "hydrogen_bonds_accepted": 0, "angle_from_the_leaving_atom": 93}, {"atoms": "Si2–F3", "group": "F", "length_ang": 1.925, "bond_order": 0.32, "charge": -0.66, "hydrogen_bonds_accepted": 1, "angle_from_the_leaving_atom": 82}, {"atoms": "Si2–Si4", "group": "SiH₃", "length_ang": 2.361, "bond_order": 0.89, "charge": 0.27, "angle_from_the_leaving_atom": 123}, {"atoms": "Si2–O6", "group": "O", "length_ang": 1.633, "bond_order": 0.84, "charge": -1.01, "hydrogen_bonds_accepted": 3, "angle_from_the_leaving_atom": 119}]}, {"point": "saddle 3", "what": "Between the two ends of its descents, Si2–Si5 breaks.", "unstable_mode_per_cm": "98i", "that_mode_mostly_changes": ["Si2–Si5"], "free_energy_at_25_C_kJ_per_mol": {"ωB97M-V": 5.7, "PBE0-D3(BJ)": 3.2, "r²SCAN-D4": -0.5, "LC-ωPBE-D3(BJ)": 13.7, "ωB97M-V in C-PCM": 8.8}, "energy_without_thermal_terms_by_ωB97M-V_kJ_per_mol": -62.5, "centre": "Si2", "centre's_charge": 1.47, "centre's_neighbours": [{"atoms": "Si2–Si5", "group": "SiH₃, which leaves", "length_ang": 2.902, "bond_order": 0.38, "charge": -0.14}, {"atoms": "Si2–F1", "group": "F", "length_ang": 1.652, "bond_order": 0.57, "charge": -0.61, "hydrogen_bonds_accepted": 0, "angle_from_the_leaving_atom": 83}, {"atoms": "Si2–F3", "group": "F", "length_ang": 1.701, "bond_order": 0.5, "charge": -0.65, "hydrogen_bonds_accepted": 0, "angle_from_the_leaving_atom": 174}, {"atoms": "Si2–Si4", "group": "SiH₃", "length_ang": 2.325, "bond_order": 0.91, "charge": 0.27, "angle_from_the_leaving_atom": 81}, {"atoms": "Si2–O6", "group": "O", "length_ang": 1.606, "bond_order": 0.88, "charge": -1.03, "hydrogen_bonds_accepted": 3, "angle_from_the_leaving_atom": 86}]}, {"point": "intermediate 3", "what": "an intermediate with the bond broken and a new group on the centre", "molecules": "Si₂H₃OF₂⁻ + C₂H₁₀N₂²⁺ + SiH₃⁻ + 3 H₂O", "free_energy_at_25_C_kJ_per_mol": {"ωB97M-V": -15.8, "PBE0-D3(BJ)": -14.2, "r²SCAN-D4": -17.0, "LC-ωPBE-D3(BJ)": -3.2, "ωB97M-V in C-PCM": -13.7}, "energy_without_thermal_terms_by_ωB97M-V_kJ_per_mol": -77.8, "centre": "Si2", "centre's_charge": 1.6, "centre's_neighbours": [{"atoms": "Si2–Si5", "group": "SiH₃, which leaves", "length_ang": 4.599, "bond_order": 0, "charge": -0.32}, {"atoms": "Si2–F1", "group": "F", "length_ang": 1.633, "bond_order": 0.59, "charge": -0.6, "hydrogen_bonds_accepted": 0, "angle_from_the_leaving_atom": 160}, {"atoms": "Si2–F3", "group": "F", "length_ang": 1.633, "bond_order": 0.59, "charge": -0.6, "hydrogen_bonds_accepted": 0, "angle_from_the_leaving_atom": 66}, {"atoms": "Si2–Si4", "group": "SiH₃", "length_ang": 2.34, "bond_order": 0.9, "charge": 0.28, "angle_from_the_leaving_atom": 65}, {"atoms": "Si2–O6", "group": "O", "length_ang": 1.576, "bond_order": 0.99, "charge": -1.05, "hydrogen_bonds_accepted": 3, "angle_from_the_leaving_atom": 88}]}, {"point": "saddle 4", "what": "Between the two ends of its descents, H28 moves from N10 to Si5.", "unstable_mode_per_cm": "1162i", "that_mode_mostly_changes": ["N10–H28", "Si5–H28"], "free_energy_at_25_C_kJ_per_mol": {"ωB97M-V": -7.4, "PBE0-D3(BJ)": -11.0, "r²SCAN-D4": -20.2, "LC-ωPBE-D3(BJ)": -1.8, "ωB97M-V in C-PCM": -3.5}, "energy_without_thermal_terms_by_ωB97M-V_kJ_per_mol": -56.7, "centre": "Si2", "centre's_charge": 1.6, "centre's_neighbours": [{"atoms": "Si2–Si5", "group": "SiH₃, which leaves", "length_ang": 4.426, "bond_order": 0, "charge": -0.04}, {"atoms": "Si2–F1", "group": "F", "length_ang": 1.635, "bond_order": 0.59, "charge": -0.6, "hydrogen_bonds_accepted": 0, "angle_from_the_leaving_atom": 156}, {"atoms": "Si2–F3", "group": "F", "length_ang": 1.633, "bond_order": 0.59, "charge": -0.6, "hydrogen_bonds_accepted": 0, "angle_from_the_leaving_atom": 63}, {"atoms": "Si2–Si4", "group": "SiH₃", "length_ang": 2.34, "bond_order": 0.9, "charge": 0.27, "angle_from_the_leaving_atom": 67}, {"atoms": "Si2–O6", "group": "O", "length_ang": 1.573, "bond_order": 1.01, "charge": -1.06, "hydrogen_bonds_accepted": 3, "angle_from_the_leaving_atom": 90}], "other_changing_bonds": [{"atoms": "Si5–H28", "length_ang": 1.887, "bond_order": 0.52}, {"atoms": "N10–H28", "length_ang": 1.303, "bond_order": 0.42}]}, {"point": "the products' complex", "molecules": "Si₂H₅O₂F₂⁻ + C₂H₉N₂⁺ + SiH₄ + 2 H₂O", "free_energy_at_25_C_kJ_per_mol": {"ωB97M-V": -148.3, "PBE0-D3(BJ)": -121.3, "r²SCAN-D4": -139.3, "LC-ωPBE-D3(BJ)": -137.9, "ωB97M-V in C-PCM": -142.1}, "energy_without_thermal_terms_by_ωB97M-V_kJ_per_mol": -208.7, "centre": "Si2", "centre's_charge": 1.6, "centre's_neighbours": [{"atoms": "Si2–Si5", "group": "SiH₄, which leaves", "length_ang": 4.547, "bond_order": 0, "charge": 0.58}, {"atoms": "Si2–F1", "group": "F", "length_ang": 1.733, "bond_order": 0.47, "charge": -0.66, "hydrogen_bonds_accepted": 0}, {"atoms": "Si2–F3", "group": "F", "length_ang": 1.763, "bond_order": 0.43, "charge": -0.62, "hydrogen_bonds_accepted": 1}, {"atoms": "Si2–Si4", "group": "SiH₃", "length_ang": 2.35, "bond_order": 0.87, "charge": 0.26}, {"atoms": "Si2–O6", "group": "OH", "length_ang": 1.693, "bond_order": 0.67, "charge": -0.88, "hydrogen_bonds_accepted": 1}, {"atoms": "Si2–O12", "group": "OH", "length_ang": 1.679, "bond_order": 0.71, "charge": -0.91, "hydrogen_bonds_accepted": 0}]}], "barrier": {"at_25_C_kJ_per_mol": {"ωB97M-V": 40.1, "PBE0-D3(BJ)": 34.0, "r²SCAN-D4": 35.4, "LC-ωPBE-D3(BJ)": 49.2, "ωB97M-V in C-PCM": 41.7}, "range_over_the_methods_kJ_per_mol": 15.2, "that_range_as_percent_of_ωB97M-V's_barrier": 38, "by_ωB97M-V_it_runs": "from intermediate 1 to saddle 3", "its_parts_by_ωB97M-V_kJ_per_mol": {"energy_in_a_vacuum": 90.7, "the_continuum": -47.3, "zero_point_energy": -3.4, "thermal_enthalpy": -1.2, "minus_T_times_entropy": 1.3}, "the_same_rise_by_the_structures'_B3LYP-D4_kJ_per_mol": 40.5}, "rates": [{"celsius": 25, "barrier_by_ωB97M-V_kJ_per_mol": 40.1, "log10_of_the_rate_per_second_with_1_mol_per_L_of_etchant": {"ωB97M-V": 5.8, "PBE0-D3(BJ)": 6.8, "r²SCAN-D4": 6.6, "LC-ωPBE-D3(BJ)": 4.2, "ωB97M-V in C-PCM": 5.5}}, {"celsius": 80, "barrier_by_ωB97M-V_kJ_per_mol": 43.0, "log10_of_the_rate_per_second_with_1_mol_per_L_of_etchant": {"ωB97M-V": 6.5, "PBE0-D3(BJ)": 7.5, "r²SCAN-D4": 7.6, "LC-ωPBE-D3(BJ)": 5.6, "ωB97M-V in C-PCM": 6.4}}], "net_reaction": {"about": "That bond's reaction with the neutral reagent, between separate molecules in the continuum with no explicit water, each at 1 mol/L but for water, which is pure. Against eight measured equilibria, ωB97M-V's net reactions are 28 kJ/mol (109%) too favourable for the four in which HF replaces a borate's OH, and 6 (47%) off on average for the rest.", "smiles": "F[Si](F)([SiH3])[SiH3] + O >> O[Si](F)(F)[SiH3] + [SiH4]", "free_energy_at_25_C_kJ_per_mol": {"ωB97M-V": -133.8, "PBE0-D3(BJ)": -112.8, "r²SCAN-D4": -127.5, "LC-ωPBE-D3(BJ)": -120.1, "CCSD(T)": -129.5, "ωB97M-V in C-PCM": -138.4}, "energy_without_thermal_terms_by_ωB97M-V_kJ_per_mol": -118.2}, "starts_in_the_search": 9006, "series": ["Si–SiH₃, with F or SiH₃ on the centre, in which what changes is the number of SiH₃ groups on the centre", "Si(SiH₃)–SiH₃, with H or F on the centre, in which what changes is the number of F groups on the centre", "Si(SiH₃)–SiH₃, with OH or F on the centre, in which what changes is the number of F groups on the centre", "MF₂ with two M′H₃ groups, one of which leaves, in which what changes is the elements M and M′", "Si(SiH₃)F₂–SiH₃ with each etchant"], "structures_ang": {"the separate cluster": ["F 0.910 0.989 1.767", "Si 0.670 0.075 0.439", "F 2.112 -0.649 0.212", "Si 0.292 1.518 -1.384", "Si -0.909 -1.588 0.980", "H 1.452 2.432 -1.536", "H -0.944 2.298 -1.127", "H 0.124 0.700 -2.611", "H -2.196 -0.929 1.316", "H -0.420 -2.374 2.141", "H -1.090 -2.474 -0.197"], "the reactants' complex": ["F -3.701 0.392 -0.196", "Si -2.655 -0.837 0.141", "F -1.668 -0.058 1.189", "Si -3.943 -2.447 1.269", "Si -1.573 -1.307 -1.888", "O 0.894 0.475 2.510", "N 1.364 1.536 -1.890", "C 0.526 2.207 -0.882", "C 1.360 3.039 0.083", "N 2.250 2.215 0.916", "O -0.959 -2.715 0.778", "O 2.779 -0.661 -1.101", "O 1.552 -1.798 1.093", "H -3.507 -2.543 2.685", "H -5.382 -2.074 1.236", "H -3.781 -3.766 0.608", "H -2.058 -0.401 -2.965", "H -0.107 -1.146 -1.752", "H -1.885 -2.707 -2.274", "H -0.024 0.492 2.196", "H 1.385 1.135 1.916", "H 0.771 1.093 -2.595", "H 1.921 2.230 -2.396", "H -0.029 1.436 -0.325", "H -0.220 2.876 -1.349", "H 1.922 3.799 -0.494", "H 0.676 3.585 0.751", "H 2.917 1.707 0.331", "H 2.811 2.817 1.523", "H -0.013 -2.403 0.840", "H -0.926 -3.559 0.304", "H 2.294 0.188 -1.368", "H 3.668 -0.375 -0.845", "H 1.363 -1.011 1.662", "H 1.980 -1.413 0.289"], "saddle 1": ["F -3.366 -0.180 -0.416", "Si -2.155 -1.296 0.146", "F -1.550 -0.110 1.141", "Si -3.782 -2.744 1.043", "Si -1.291 -1.465 -2.039", "O 0.867 0.615 2.580", "N 1.205 1.606 -1.758", "C 0.439 2.353 -0.745", "C 1.348 3.163 0.170", "N 2.229 2.316 0.988", "O -0.806 -2.385 0.910", "O 2.515 -0.616 -0.933", "O 1.444 -1.577 1.264", "H -3.985 -2.427 2.487", "H -5.108 -2.633 0.375", "H -3.355 -4.170 0.969", "H 0.027 -2.150 -2.133", "H -2.251 -2.240 -2.878", "H -1.158 -0.125 -2.675", "H -0.049 0.622 2.254", "H 1.364 1.282 1.988", "H 0.562 1.197 -2.439", "H 1.797 2.250 -2.291", "H -0.143 1.629 -0.152", "H -0.281 3.050 -1.210", "H 1.923 3.883 -0.444", "H 0.715 3.755 0.850", "H 2.864 1.780 0.392", "H 2.826 2.903 1.575", "H 0.345 -1.989 1.055", "H -0.778 -3.299 0.586", "H 2.039 0.234 -1.236", "H 2.404 -1.242 -1.665", "H 1.300 -0.757 1.838", "H 1.840 -1.231 0.402"], "intermediate 1": ["F -0.060 3.017 0.765", "Si 0.920 1.554 0.524", "F 1.948 0.060 0.327", "Si 2.907 2.785 0.235", "Si 0.276 0.767 2.656", "O 0.014 1.155 -0.827", "N 0.563 -0.903 -2.514", "C -0.104 -2.190 -2.274", "C 0.546 -2.980 -1.150", "N 0.474 -2.276 0.162", "O -2.742 3.046 1.251", "O -2.164 -1.622 0.857", "O -2.632 0.745 -0.374", "H 3.876 2.488 1.331", "H 3.587 2.403 -1.038", "H 2.735 4.266 0.208", "H -1.103 1.169 3.057", "H 0.359 -0.715 2.797", "H 1.192 1.333 3.692", "H 0.303 0.360 -1.382", "H 0.828 -2.879 0.913", "H 1.553 -1.053 -2.727", "H 0.162 -0.464 -3.346", "H -0.095 -2.842 -3.165", "H -1.160 -1.994 -2.027", "H 0.036 -3.945 -1.036", "H 1.607 -3.172 -1.366", "H -0.516 -2.021 0.409", "H 1.053 -1.411 0.176", "H -1.768 3.092 1.131", "H -2.862 2.834 2.189", "H -2.794 -2.262 0.493", "H -2.403 -0.754 0.433", "H -1.685 0.917 -0.609", "H -2.847 1.490 0.229"], "saddle 2": ["F 1.449 2.285 -1.552", "Si 0.824 1.591 -0.058", "F 0.313 0.974 1.686", "Si 2.960 0.658 0.299", "Si 0.151 3.684 0.783", "O -0.315 0.640 -0.781", "N 0.377 -1.177 -2.341", "C 0.444 -2.414 -1.530", "C -0.864 -2.689 -0.803", "N -1.101 -1.737 0.317", "O -2.407 0.730 2.100", "O 0.614 -1.537 2.576", "O -2.910 1.253 -0.643", "H 3.980 1.731 0.501", "H 3.093 -0.270 1.459", "H 3.403 -0.106 -0.907", "H 0.150 4.785 -0.225", "H -1.220 3.642 1.369", "H 1.061 4.127 1.881", "H -0.300 -1.280 -3.104", "H -0.943 -0.740 0.011", "H 0.051 -0.184 -1.621", "H 1.285 -0.988 -2.777", "H 1.268 -2.304 -0.810", "H 0.670 -3.278 -2.172", "H -1.716 -2.614 -1.494", "H -0.848 -3.705 -0.386", "H -0.448 -1.891 1.116", "H -2.056 -1.819 0.681", "H -1.434 0.819 2.025", "H -2.715 0.930 1.190", "H 1.536 -1.820 2.473", "H 0.616 -0.581 2.335", "H -3.038 2.195 -0.828", "H -1.933 1.091 -0.769"], "intermediate 2": ["F 1.936 0.245 -2.450", "Si 1.067 1.204 -1.256", "F 0.339 2.492 -0.024", "Si 2.942 1.363 0.170", "Si 0.518 2.871 -2.830", "O -0.050 0.077 -0.873", "N -1.732 0.203 1.136", "C -1.657 -1.132 1.785", "C -0.222 -1.564 2.043", "N 0.485 -1.927 0.787", "O -0.354 2.325 2.498", "O -0.957 -3.795 -0.813", "O -1.076 -1.668 -2.506", "H 3.501 2.747 0.223", "H 2.569 1.023 1.578", "H 4.096 0.474 -0.169", "H 0.705 2.488 -4.263", "H -0.904 3.313 -2.704", "H 1.343 4.102 -2.634", "H -1.107 0.245 0.244", "H 1.470 -2.150 0.968", "H -2.698 0.432 0.881", "H -1.385 0.952 1.770", "H -2.173 -1.857 1.140", "H -2.191 -1.085 2.743", "H -0.225 -2.440 2.704", "H 0.348 -0.762 2.534", "H 0.043 -2.750 0.321", "H 0.429 -1.123 0.074", "H -0.034 2.478 1.572", "H -0.857 3.119 2.728", "H -0.475 -4.510 -1.254", "H -1.046 -3.079 -1.497", "H -1.973 -1.366 -2.714", "H -0.678 -0.946 -1.915"], "saddle 3": ["F -2.612 -1.937 1.629", "Si -0.980 -1.758 1.439", "F -0.820 -3.318 0.782", "Si 0.363 -2.063 3.312", "Si -1.451 0.778 2.770", "O -0.530 -0.870 0.179", "N -1.449 1.277 -1.093", "C -0.460 2.356 -0.825", "C 0.969 1.883 -1.033", "N 1.431 0.945 0.028", "O -0.837 0.064 -3.608", "O 0.555 -1.716 -2.028", "O 3.109 -0.846 -1.439", "H 1.181 -3.322 3.386", "H 1.329 -0.933 3.398", "H -0.477 -2.044 4.542", "H -0.313 1.787 2.699", "H -2.463 1.527 1.911", "H -2.002 1.140 4.144", "H -1.251 0.410 -0.499", "H 1.628 1.433 0.908", "H -1.390 0.954 -2.084", "H -2.405 1.599 -0.908", "H -0.615 2.715 0.202", "H -0.663 3.185 -1.515", "H 1.072 1.366 -1.997", "H 1.639 2.752 -1.037", "H 2.283 0.443 -0.291", "H 0.702 0.186 0.216", "H -1.544 -0.391 -4.089", "H -0.344 -0.651 -3.134", "H 0.100 -1.494 -1.150", "H 0.405 -2.661 -2.178", "H 3.588 -1.530 -0.947", "H 2.250 -1.265 -1.691"], "intermediate 3": ["F -2.749 -2.952 0.776", "Si -1.583 -1.861 1.118", "F -0.462 -2.827 1.808", "Si -2.417 -0.375 2.721", "Si 1.635 0.428 3.476", "O -1.026 -1.170 -0.185", "N -1.186 1.418 -1.017", "C -0.063 2.124 -0.340", "C 1.278 1.463 -0.612", "N 1.424 0.150 0.063", "O -0.487 0.689 -3.675", "O 0.081 -1.750 -2.517", "O 2.762 -1.633 -1.807", "H -2.463 -0.975 4.079", "H -1.571 0.844 2.745", "H -3.798 0.020 2.332", "H 2.806 0.264 4.449", "H 1.023 1.657 4.151", "H 0.716 -0.600 4.140", "H -1.022 1.326 -2.046", "H 0.559 -0.433 -0.028", "H -2.072 1.915 -0.873", "H -1.295 0.431 -0.652", "H -0.284 2.154 0.736", "H -0.034 3.154 -0.719", "H 1.427 1.316 -1.691", "H 2.076 2.123 -0.244", "H 1.606 0.261 1.110", "H 2.186 -0.399 -0.372", "H -1.197 0.602 -4.329", "H -0.300 -0.233 -3.371", "H -0.393 -1.645 -1.641", "H -0.267 -2.562 -2.916", "H 3.250 -1.197 -2.522", "H 1.840 -1.726 -2.147"], "saddle 4": ["F -1.873 -3.633 0.870", "Si -1.315 -2.113 1.092", "F -0.300 -2.353 2.349", "Si -3.114 -0.796 1.803", "Si -0.066 1.442 3.413", "O -0.556 -1.568 -0.173", "N -0.936 0.731 -1.545", "C -0.411 1.863 -0.732", "C 1.050 1.676 -0.352", "N 1.245 0.598 0.630", "O 0.822 -0.058 -3.647", "O 1.364 -2.091 -1.884", "O 3.739 -0.814 -1.223", "H -3.524 -1.105 3.196", "H -2.748 0.640 1.705", "H -4.273 -1.045 0.903", "H 0.828 1.857 4.565", "H -1.042 2.601 3.392", "H -0.914 0.387 4.094", "H -0.910 -0.183 -1.007", "H 0.808 -0.289 0.335", "H -0.369 0.577 -2.409", "H -1.906 0.906 -1.828", "H -1.046 1.955 0.160", "H -0.514 2.780 -1.327", "H 1.659 1.500 -1.253", "H 1.398 2.616 0.104", "H 0.725 0.931 1.778", "H 2.240 0.423 0.789", "H 0.409 -0.382 -4.461", "H 1.043 -0.868 -3.126", "H 0.629 -1.999 -1.207", "H 1.397 -3.027 -2.132", "H 3.567 0.115 -1.438", "H 2.894 -1.274 -1.436"], "the products' complex": ["F 3.706 -1.330 1.984", "Si 2.442 -1.035 0.837", "F 1.145 -0.689 -0.306", "Si 3.983 -1.363 -0.907", "Si -0.950 -2.333 -1.899", "O 2.174 0.511 1.474", "N -0.403 1.518 1.281", "C -1.346 0.396 1.553", "C -2.804 0.797 1.390", "N -3.160 1.043 -0.016", "O 1.025 1.339 -2.156", "O 1.562 -2.308 1.487", "O -1.338 2.572 -1.304", "H 3.413 -1.253 -2.279", "H 4.621 -2.709 -0.811", "H 5.096 -0.371 -0.824", "H -1.400 -0.923 -1.875", "H 0.361 -2.451 -2.579", "H -1.949 -3.139 -2.649", "H 2.728 0.726 2.239", "H -4.113 1.406 -0.074", "H 0.594 1.195 1.361", "H -0.539 2.282 1.955", "H -1.159 0.057 2.580", "H -1.080 -0.420 0.868", "H -3.415 -0.004 1.841", "H -3.000 1.716 1.967", "H -3.160 0.160 -0.534", "H -2.107 2.067 -0.877", "H -0.864 -2.866 -0.518", "H 1.098 0.611 -1.508", "H 0.708 -2.446 1.053", "H -0.541 1.921 0.335", "H 0.204 1.807 -1.895", "H -1.534 3.515 -1.195"]}, "run_times": ["search by a learned potential (OrbMol-v2) plus a model of solvation (35 atoms): 1,326 s on 32 vCPUs (Intel Xeon).", "convergence of saddles, with the descents to their ends, by B3LYP-D4 in C-PCM water, in PySCF, 6 runs (35 atoms): 531 to 1,354 s each on 16 vCPUs (AMD EPYC).", "relaxation of the lowest candidates by B3LYP-D4 in C-PCM water, in PySCF, 6 runs (35 atoms): 54 to 884 s each on 16 vCPUs (AMD EPYC).", "vibrations by B3LYP-D4 in C-PCM water, in PySCF, 9 runs (35 atoms): 1,089 to 1,612 s each on 32 vCPUs (AMD EPYC, Intel Xeon).", "search by a learned potential (OrbMol-v2) plus a model of solvation, 2 runs (11 to 24 atoms): 17 to 1,442 s each on 16 vCPUs (AMD EPYC).", "relaxation of the lowest candidates by B3LYP-D4 in C-PCM water, in PySCF, 4 runs (3 to 11 atoms): 15 to 61 s each on 4 vCPUs (AMD EPYC).", "vibrations by B3LYP-D4 in C-PCM water, in PySCF, 4 runs (3 to 11 atoms): 7 to 132 s each on 4 vCPUs (AMD EPYC).", "relaxation of the lowest candidates by B3LYP-D4 in C-PCM water, in PySCF (24 atoms): 288 s on 8 vCPUs (Intel Xeon).", "vibrations by B3LYP-D4 in C-PCM water, in PySCF (24 atoms): 399 s on 16 vCPUs (AMD EPYC).", "search by a learned potential (OrbMol-v2) plus a model of solvation, 3 runs (3 to 9 atoms): 10 to 184 s each on 4 vCPUs (AMD EPYC).", "def2-TZVPD single points in PySCF, in four functionals in SMD water, and in ωB97M-V also in C-PCM and a vacuum, 9 runs (35 atoms): 667 to 1,017 s each on 8 vCPUs (AMD EPYC, Intel Xeon).", "def2-TZVPD single points in PySCF, in four functionals in SMD water, and in ωB97M-V also in C-PCM and a vacuum, 5 runs (3 to 24 atoms): 18 to 461 s each on 4 vCPUs (AMD EPYC)."]}